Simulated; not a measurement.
{"formula": "Cd5TeS4", "space_group": "I-4m2", "property": "point defect", "of": {"defect": "interstitial Te"}, "method": {"name": "HSE06 supercell at one k-point, with the atoms held where r²SCAN+rVV10 left them after a search in PBEsol, and corrected for its size", "program": "VASP 6.6.1, with our DFT code for the band gap and the permittivities, and pydefect 0.10.1 for the correction"}, "notes": ["Charges from +2 to −2 were calculated, in a supercell of 50 atoms whose images lie 9.5 Å apart. There, at one mean-value k-point, away from Γ, VASP relaxed 43 defect structures with PBEsol, and then, with r²SCAN+rVV10, the best at each charge that the defect held. A relaxation stops, often at its first step in the second functional, once it is predicted to gain under 4 meV more in the first or 8 meV in the second, and that gain is counted. One that runs out of steps may have up to 50 meV left. The size correction (after Kumagai and Oba) uses a static permittivity of 9.4 to 9.6 by axis.", "Only its likeliest places were calculated, so a lower one may have been missed. Only the nearest neighbours are listed, so longer bonds may be left out.", "The remaining notes are on the crystal's structure and ground state.", "Without spin–orbit coupling, a narrow gap in r²SCAN+rVV10 of a compound of Sb, Te, Hg or Tl can be too wide as well as too narrow.", "With spin–orbit coupling a gap in r²SCAN+rVV10 is usually too narrow, so it needn't be nearer the real one than the gap without."], "caution": "The crystal's structure or ground state is in some doubt; see the notes after the results.", "structure": {"cell": {"a": 4.256, "c": 29.538}, "sites": [["Cd", "2a", 0, 0, 0], ["Cd", "4e", 0, 0, 0.1896], ["Cd", "4e", 0, 0, 0.4056], ["Te", "2c", 0, 0.5, 0.25], ["S", "4f", 0, 0.5, 0.0472], ["S", "4f", 0, 0.5, 0.6418]], "relaxed_in": "r²SCAN+rVV10", "starting_structure": "a calculated one from the Materials Project"}, "values": {"host_band_gap_eV": 1.38, "stable_charges": [2, 0], "transition_levels": [{"charges": "+2/0", "above_valence_band_eV": 0.37, "below_conduction_band_eV": 1.01}]}, "ground_state": {"method": "r²SCAN+rVV10", "program": "our DFT code", "energy_above_hull_meV_per_atom": 23, "magnetic_order": "none"}, "notes_on_the_results": {"notes": ["VASP then ran HSE06 on five of the defect's structures and on the perfect cell, with the atoms held. Those are the states that were stable in r²SCAN or might become so, and the hybrid hasn't tested any other charge. The valence-band top is the perfect cell's highest level, moved by r²SCAN's step from its k-point to the true top, and the gap of 1.4 eV is HSE06's by our DFT code. These values leave out spin–orbit coupling, which narrows the ground state's gap by 0.15 eV.", "As the Fermi level rises through the gap, the defect's charge goes from +2 to 0. (+2/0) lies 0.37 eV above the valence-band top and 1.01 eV below the conduction-band bottom. It takes more than one electron at once (negative U), and there the charge +1 lies 0.24 eV higher. No negative state was found to be stable in the gap.", "Counting from the valence-band top, the study from r²SCAN+rVV10's energies, in the same gap, has (+2/0) at 0.35 eV.", "At a charge of 0, it has 4 Cd at 2.75 to 2.81 Å, and one S atom has moved 3.8 Å away from it. At a charge of +2, it has 2 Te at 2.74 to 2.77 Å and 1 Cd at 2.79 Å, and one Cd atom has moved 1.0 Å away from it.", "At charges of +2, 0 and −2, twelve of the structures began with this Te exchanged with a nearby S. Low-lying results were relaxed at neighbouring charges too. The promising ones were relaxed with r²SCAN+rVV10 too, and were to count only where they lay over 0.05 eV below the best other structure. In VASP's runs with r²SCAN+rVV10, those led to a lower structure than the rest of the search did, by 0.38 eV at 0. At +1 and 0 the hybrid was run both on the best of those structures and on the best other one, and took the lower by its own energies. At 0 this Te has taken the place of one S, and lies 0.13 Å from that site. So the defect is there really Te on S's site, with an interstitial S 3.68 Å away. At 0 that S has 1 S at 2.07 Å and 1 Cd at 2.52 Å. No barrier between the forms was calculated, so a higher one may persist, with other levels. Not every stable charge has that form, and a level between two forms holds only in equilibrium, since the atoms have to change places. At +1 a structure with this Te on S's site and one with it as an ordinary interstitial are about equally low, so which of them the defect takes is uncertain. Once this Te has the site of one S, and that atom lies about 4.3 Å away or more, the two are taken as separate defects, and aren't counted here. Those may together cost less.", "The remaining notes are on the crystal's structure and ground state.", "Learned potentials relaxed some other structures of this formula and put them higher, and DFT didn't calculate them, so one may still be lower."], "on_the_method": {"known_error": "This sort of defect wasn't checked systematically, but donors' levels deeper than 0.1 eV were 0.3 eV from measured ones on average, and anion vacancies' 0.5 eV."}}, "run_times": {"this_property": ["Our DFT code, r²SCAN single point, 2 runs (10 atoms): 16 s (49 k-points) and 19 s (144 k-points) on 4 vCPUs.", "Our DFT code, r²SCAN single point with band energies, 2 runs (10 atoms, 100 k-points): 25 s (bands at 16 k-points) and 37 s (bands at 75 k-points) on 4 vCPUs (AMD EPYC).", "Our DFT code, HSE06 single point with band energies (10 atoms, 81 k-points, bands at 1 k-point): 1.8 min on 16 vCPUs (Intel Xeon).", "Our DFT code, r²SCAN single point with band energies (10 atoms, 81 k-points, bands at 4 k-points): 7 s on 4 vCPUs (AMD EPYC 9R45).", "Our DFT code, r²SCAN DFPT Γ-point phonons, permittivity and Born charges with their ground state (10 atoms, 100 k-points, 675-point k-mesh for the density and further k-points of its own for the field's response): 9 s on one H100 GPU.", "pydefect, finite-size charge corrections, 38 runs: 2 to 4 s each on 4 vCPUs, summing to 99 s.", "Its runs, timed or not, include those on the perfect crystal, and the semilocal search for the defect's structures."]}}